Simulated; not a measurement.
{"formula": "Gd3Ga5O12", "space_group": "Ia-3d", "property": "the band gap in LAK, TASK, mTASK or HLE17, semilocal stand-ins for a hybrid", "method": {"name": "a meta-GGA made for gaps, starting from the crystal as relaxed in r²SCAN", "program": "VASP 6.6.1", "settings": {"functional": "HLE17"}, "run_in": "HLE17", "in_general": "Each meta-GGA is self-consistent on the ground state's structure and magnetic order, without spin–orbit coupling. In our tests against measured gaps, mean errors for s–p semiconductors and wide-gap insulators were: TASK +0.1 and −0.5 eV, mTASK +0.4 and +0.5, LAK −0.2 and −2.4, HLE17 −0.3 and −1.7, and r²SCAN −0.6 and −2.5. All were low for oxides with empty d shells, and TASK averaged −0.7 in oxides and fluorides. VASP gives the levels, and our own scripts find the band edges. Any check in GPAW calls Libxc through a wrapper of our own for LAK and HLE17, and makes some of its PAW files afresh.", "caveats": ["In an insulator, potentials of this kind put the f levels of Gd too near the Fermi level. So a real gap that involves them usually comes out too small, and is often missing where the shell holds electrons.", "HLE17's authors scaled its exchange and correlation empirically, partly to match semiconductors' measured band gaps, and this crystal may have been among those used."]}, "notes": ["In an insulator, potentials of this kind put the f levels of Gd too near the Fermi level. So a real gap that involves them usually comes out too small, and is often missing where the shell holds electrons."], "structure": {"cell": {"a": 12.376}, "sites": [["Gd", "24c", 0.125, 0, 0.25], ["Ga", "16a", 0, 0, 0], ["Ga", "24d", 0.375, 0, 0.25], ["O", "96h", 0.0287, 0.0539, 0.6493]], "relaxed_in": "r²SCAN", "starting_structure": "a measured one from the Crystallography Open Database"}, "values": {"band_gap_in_HLE17_in_eV": 2.64, "excess_of_the_least_direct_gap_over_the_band_gap_in_HLE17_in_eV": 0}, "notes_on_the_results": {"notes": ["Band gap in HLE17, by VASP, on the structure and in the magnetic order that r²SCAN gave: 2.64 eV, direct, at Γ.", "Band gap in r²SCAN itself, by our DFT code in the ground state: 4.05 eV, direct, at Γ.", "Moments within atomic spheres in HLE17: Gd 6.88 μB (r²SCAN has 6.88)."]}, "run_times": {"this_calculation": ["VASP, HLE17 ground state and band-edge search, including its r²SCAN start (80 atoms, 3×3×3 k-mesh, spin-polarised): 2.3 h on 60 vCPUs (Intel Xeon)."]}}